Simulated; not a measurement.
{"formula": "AlCl2F", "space_group": "Immm", "property": "one free layer's structure and bands, and the energy to peel it off the crystal", "method": {"name": "r²SCAN+rVV10, with HSE06 for the gap that is marked so", "program": "dft", "known_error": "In our tests its exfoliation energies lay within the wide scatter of measurements for three crystals and 35% under the one measurement for a fourth, the gaps of 11 monolayers were on average a fifth narrower than tunnelling spectra give on a substrate (which itself narrows them), and the ionisation energies of three dichalcogenides were within 0.15 eV of the usual values on a substrate, so that with the narrow gaps their affinities came out 0.4 to 0.6 eV too large, while wide-gap BN's ionisation energy was 1.5 eV too small. Those tests were all without HSE06."}, "notes": ["X lies along the layer's a, and Y along its b.", "The layer's values leave out spin–orbit coupling.", "The shortest contact between the crystal's layers is Cl–Cl.", "The layer was relaxed with about 14 Å of vacuum between its images, keeping its symmetry, and wasn't tested for distortions or unstable vibrations. Its cell is converged to about 0.3% by its stress, with any steps made between relaxations in fixed cells.", "The space group and the ground state are the bulk crystal's, as are the sizes of the errors in the later notes, though their warnings about the method hold for the layer too.", "The remaining notes are on the crystal's structure and ground state.", "The gap of a halide in r²SCAN+rVV10 is typically 25 to 35% too narrow, by our tests."], "caution": "Some of these results are doubtful; see the notes after them.", "structure": {"free_layer": {"layer_group_in_its_standard_setting": "pmmm", "cell": {"a": 3.335, "b": 3.627, "gamma": 90.0}, "columns": ["element", "x", "y", "height_Å"], "atoms": [["Al", 0.0, 0.0, 0.0], ["Cl", 0.5, 0.0, -1.607], ["Cl", 0.5, 0.0, 1.607], ["F", 0.0, 0.5, 0.0]], "relaxed_in": "r²SCAN+rVV10"}, "bulk_crystal": {"cell": {"a": 3.335, "b": 3.627, "c": 11.883}, "sites": [["Al", "2a", 0, 0, 0], ["Cl", "4j", 0.5, 0, 0.1351], ["F", "2d", 0.5, 0, 0.5]], "relaxed_in": "r²SCAN+rVV10", "starting_structure": "a calculated one, made by putting other elements into a structure from the Materials Project or the Crystallography Open Database and relaxing it with the learned potential PET-OMat"}}, "values": {"exfoliation_energy_meV_per_Å2": 13.3, "exfoliation_energy_meV_per_atom": 40, "layer_band_gap_eV": 6.13, "layer_gap_is_direct": true, "layer_valence_top_at": "X", "layer_conduction_bottom_at": "X", "layer_band_gap_hse06_eV": 6.94, "layer_ionisation_energy_eV": 8.1, "layer_electron_affinity_eV": 1.97, "layer_magnetic_order": "none", "layer_thickness_between_outermost_nuclei_Å": 3.21, "layer_strain_when_freed_percent": 0.0, "layer_spacing_in_the_crystal_Å": 5.94, "shortest_contact_between_layers_Å": 3.68}, "ground_state": {"method": "r²SCAN+rVV10", "program": "dft", "energy_above_hull_meV_per_atom": 22, "magnetic_order": "none"}, "notes_on_the_results": {"notes": ["Where the edges lie is less sure than the gap, since other valleys may come close.", "In HSE06, by the DFT code, at the same positions and without spin–orbit coupling, the layer's gap is 6.94 eV, direct or nearly so. The crystal's gap in HSE06 is 6.90 eV."]}, "run_times": {"this_property": ["r²SCAN+rVV10 single point, 5 runs (4 atoms): from 10 s to 14 s (both of those: 49 k-points, cell with vacuum) on 4 vCPUs (Intel Xeon), summing to 62 s.", "r²SCAN+rVV10 relaxation in a fixed cell, 3 runs (4 atoms, 49 k-points, cell with vacuum): from 8 s (3 steps) to 17 s (4 steps) on 4 vCPUs (Intel Xeon), summing to 41 s.", "r²SCAN+rVV10 single point with band energies, 3 runs (4 atoms, 49 k-points, cell with vacuum): from 5 s (bands at 6 k-points) to 19 s (bands at 28 k-points) on 4 vCPUs (Intel Xeon), summing to 35 s.", "HSE06 single point with band energies, 2 runs (4 atoms, bands at 2 k-points): 5 s (72 k-points) and 8 s (30 k-points) on 16 vCPUs.", "Together these used 13 vCPU-minutes."]}}